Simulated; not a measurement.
{"formula": "Ca3Pt8Au", "space_group": "R3m", "property": "relaxed structure and formation energy", "method": {"name": "r²SCAN", "program": "our DFT code", "known_error": "On alloys and other crystals with few anions or none in our tests, it missed measured formation enthalpies by 0.05 eV per atom and volumes by 1.5% on average. Its competing phases and elements may have used any of our builds. Put on one zero, their energies agreed within 0.13 meV per atom in nine of ten, but about one magnetic run in fifty ended in another state."}, "notes": ["A learned potential took the relaxation's first steps, and DFT finished it. No distortion of lower symmetry was looked for, except any that an order of spins or orbitals brings, so the crystal may be unstable against one.", "The values with spin–orbit coupling rest on a further run, with no atom moved. All the others leave it out. In our tests on six compounds, our DFT code and VASP differed by 0.01 eV per atom on average in the coupling's effect on the formation energy.", "The hull is built from a list of measured and predicted phases of these elements, in the same method. Most of those were relaxed by a learned potential and then loosely by DFT, which in a few left the potential's cell as it was.", "In our tests the cohesive energies of 22 transition metals missed by 0.4 eV per atom on average, and a compound carries its elements' errors in proportion.", "The states at the Fermi level are averaged over about 0.1 eV.", "A label such as Ca1 counts that element's sites, in the structure's order.", "The formation energy is relative to fcc Ca, fcc Pt and fcc Au.", "Our list of phases has no other structure of this formula, so none was compared."], "structure": {"cell": {"a": 5.362, "c": 26.346}, "sites": [["Ca", "3a", 0, 0, 0], ["Ca", "3a", 0, 0, 0.1297], ["Ca", "3a", 0, 0, 0.5122], ["Pt", "3a", 0, 0, 0.3172], ["Pt", "3a", 0, 0, 0.8175], ["Pt", "9b", 0.1673, 0.8327, 0.4006], ["Pt", "9b", 0.1667, 0.8333, 0.9009], ["Au", "3a", 0, 0, 0.6327]], "relaxed_in": "r²SCAN", "before_relaxation": {"source": "a calculated one from the Alexandria database", "space_group": "R3m", "cell": {"a": 5.414, "c": 26.468}, "sites": [["Ca", "3a", 0, 0, 0], ["Ca", "3a", 0, 0, 0.1293], ["Ca", "3a", 0, 0, 0.5121], ["Pt", "3a", 0, 0, 0.3172], ["Pt", "3a", 0, 0, 0.8173], ["Pt", "9b", 0.1671, 0.8329, 0.4005], ["Pt", "9b", 0.1668, 0.8332, 0.9007], ["Au", "3a", 0, 0, 0.6326]]}}, "values": {"formation_energy_eV_per_atom": -0.808, "energy_above_hull_meV_per_atom": 3, "cohesive_energy_eV_per_atom": 5.4, "band_gap_eV": 0.0, "states_at_fermi_level_per_eV_per_atom": 0.64, "unenhanced_sommerfeld_coefficient_mJ_per_K2_per_mol_of_atoms": 1.51, "density_g_per_cm3": 14.26, "volume_Å3_per_atom": 18.22, "magnetic_order": "none", "formation_energy_with_spin_orbit_eV_per_atom": -0.781, "band_gap_with_spin_orbit_eV": 0.0, "states_at_fermi_level_with_spin_orbit_per_eV_per_atom": 0.64, "dimensions_of_bonding": 3, "is_polar": true, "nearest_neighbours_Å": {"Pt–Pt": 2.67, "Ca–Pt": 3.04, "Pt–Au": 3.08}, "neighbours": {"Ca1": "12 Pt (3 at 3.04, 3 at 3.12 and 6 at 3.21 Å), 3 Au at 3.22 Å and 1 Ca at 3.42 Å", "Ca2": "12 Pt (6 at 3.14, 3 at 3.15 and 3 at 3.16 Å) and 4 Ca (3 at 3.36 and 1 at 3.42 Å)", "Ca3": "12 Pt (6 at 3.05, 3 at 3.18 and 3 at 3.33 Å), 1 Au at 3.18 Å and 3 Ca at 3.36 Å", "Pt1": "6 Pt (3 at 2.68 and 3 at 2.69 Å), 3 Ca at 3.12 Å and 3 Au at 3.13 Å [icosahedron]", "Pt2": "6 Pt at 2.69 Å and 6 Ca (3 at 3.15 and 3 at 3.18 Å) [icosahedron]", "Pt3": "6 Pt (2 at 2.67 and 4 at 2.69 Å), 1 Au at 3.08 Å and 5 Ca (2 at 3.14, 2 at 3.21 and 1 at 3.33 Å) [icosahedron]", "Pt4": "6 Pt (5 at 2.68 and 1 at 2.69 Å), 4 Ca (1 at 3.04, 2 at 3.05 and 1 at 3.16 Å) and 2 Au at 3.18 Å [icosahedron]", "Au": "12 Pt (3 at 3.08, 3 at 3.13 and 6 at 3.18 Å) and 4 Ca (1 at 3.18 and 3 at 3.22 Å)"}, "lowest_mixture_of_other_formulas": [{"formula": "CaPt3", "space_group": "R-3m", "share_of_atoms": 0.5, "formation_energy_eV_per_atom": -0.824, "structure_is_by_analogy": true}, {"formula": "Ca3Pt7Au2", "space_group": "R-3m", "share_of_atoms": 0.5, "formation_energy_eV_per_atom": -0.798, "structure_is_from": "Alexandria"}], "energy_above_that_mixture_meV_per_atom": 3}, "notes_on_the_results": {"notes": ["The relaxed crystal is itself among the listed phases, one from Alexandria.", "No lower state came from starting with parallel spins."]}, "run_times": {"relaxation_and_ground_state": ["The learned potential PET-MAD, first guess at the structure, which DFT may not use (12 atoms): 16 s on 4 vCPUs (AMD EPYC).", "Our DFT code, r²SCAN single point, 5 runs (12 atoms): from 17 s (196 k-points, light settings) to 39 s (500 k-points) on 4 vCPUs (AMD EPYC), summing to 2.2 min.", "Our DFT code, r²SCAN relaxation, 2 runs (12 atoms): 16 s (196 k-points, 5 steps) and 19 s (500 k-points, 4 steps) on 16 vCPUs (AMD EPYC).", "Our DFT code, r²SCAN single point with band energies (12 atoms, 242 k-points, bands at 98 k-points): 17 s on 16 vCPUs (AMD EPYC).", "Our DFT code, r²SCAN single point with density of states (12 atoms, 108 k-points, 864-point k-mesh for the density of states): 15 s on 16 vCPUs (AMD EPYC).", "Our DFT code, r²SCAN+SOC single point with density of states (12 atoms, 108 k-points, 864-point k-mesh for the density of states): 48 s on 16 vCPUs (AMD EPYC).", "Together these used 41 vCPU-minutes."]}}